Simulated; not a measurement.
{"formula": "NaTl3Mn2Br9", "space_group": "P-3m1", "property": "relaxed structure and formation energy", "method": {"name": "r²SCAN+U+rVV10 (U = 1.7 eV on Mn)", "program": "our DFT code", "known_error": "On oxides and halides with a U in our tests, it missed measured formation enthalpies by 0.03 eV per atom and volumes by 2% on average. Its competing phases and elements may have used any of our builds. Put on one zero, their energies agreed within 0.13 meV per atom in nine of ten, but about one magnetic run in fifty ended in another state."}, "notes": ["A learned potential took the relaxation's first steps, and DFT finished it. No distortion of lower symmetry was looked for, except any that an order of spins or orbitals brings, so the crystal may be unstable against one.", "The values with spin–orbit coupling rest on a further run, with no atom moved and the spins started along c. All the others leave it out. In our tests on six compounds, our DFT code and VASP differed by 0.01 eV per atom on average in the coupling's effect on the formation energy.", "The hull is built from a list of measured and predicted phases of these elements, in the same method. Most of those were relaxed by a learned potential and then loosely by DFT, which in a few left the potential's cell as it was.", "The energies of the metals with a U, and of O₂, F₂ and Cl₂, each have a shift that is fitted to measured formation enthalpies.", "The states at the Fermi level are averaged over about 0.1 eV.", "A label such as Tl1 counts that element's sites, in the structure's order.", "The formation energy is relative to bcc Na, hcp Tl, Mn's fitted energy and solid Br₂.", "Our list of phases has no other structure of this formula, so none was compared.", "r²SCAN+U+rVV10 can choose the wrong magnetic order, or give one to a crystal that really has none."], "caution": "Some of these results are doubtful; see the notes after them.", "values": {"formation_energy_eV_per_atom": -1.077, "energy_above_hull_meV_per_atom": 79, "band_gap_eV": 0.0, "states_at_fermi_level_per_eV_per_atom": 0.12, "unenhanced_sommerfeld_coefficient_mJ_per_K2_per_mol_of_atoms": 0.29, "density_g_per_cm3": 5.49, "volume_Å3_per_atom": 29.55, "magnetic_order": "ferromagnetic", "kind_of_order_is_decided_in_this_method": true, "net_moment_μB_per_formula_unit": 9.0, "formation_energy_with_spin_orbit_eV_per_atom": -1.036, "band_gap_with_spin_orbit_eV": 0.0, "states_at_fermi_level_with_spin_orbit_per_eV_per_atom": 0.13, "dimensions_of_bonding": 3, "is_polar": false, "nearest_neighbours_Å": {"Mn–Br": 2.54, "Na–Br": 2.75, "Tl–Br": 3.58}, "neighbours": {"Na": "6 Br at 2.75 Å [NaBr₆ octahedron]", "Tl1": "12 Br (6 at 3.70 and 6 at 3.73 Å) [TlBr₁₂ cuboctahedron]", "Tl2": "12 Br (3 at 3.58, 6 at 3.75 and 3 at 3.97 Å) [TlBr₁₂ cuboctahedron]", "Mn": "6 Br (3 at 2.54 and 3 at 2.64 Å) [MnBr₆ octahedron]", "Br1": "2 Mn at 2.64 Å (180° apart) and 4 Tl (2 at 3.73 and 2 at 3.97 Å)", "Br2": "1 Mn at 2.54 Å, 1 Na at 2.75 Å and 4 Tl (1 at 3.58, 1 at 3.70 and 2 at 3.75 Å)"}, "lowest_mixture_of_other_formulas": [{"formula": "TlMnBr3", "space_group": "Pnma", "share_of_atoms": 0.667, "formation_energy_eV_per_atom": -1.159, "structure_is_by_analogy": true}, {"formula": "NaBr", "space_group": "Fm-3m", "share_of_atoms": 0.133, "formation_energy_eV_per_atom": -1.8, "structure_is_from": "the Materials Project"}, {"formula": "Tl2Br3", "space_group": "C2/c", "share_of_atoms": 0.111, "formation_energy_eV_per_atom": -0.826, "structure_is_from": "the Materials Project"}, {"formula": "TlBr3", "space_group": "C2/m", "share_of_atoms": 0.089, "formation_energy_eV_per_atom": -0.577, "structure_is_by_analogy": true}], "energy_above_that_mixture_meV_per_atom": 79}, "structure": {"cell": {"a": 7.455, "c": 9.208}, "sites": [["Na", "1a", 0, 0, 0], ["Tl", "1b", 0, 0, 0.5], ["Tl", "2d", "1/3", "2/3", 0.1372], ["Mn", "2d", "1/3", "2/3", 0.6654], ["Br", "3f", 0.5, 0, 0.5], ["Br", "6i", 0.1711, 0.8289, 0.8218]], "relaxed_in": "r²SCAN+U+rVV10 (U = 1.7 eV on Mn)", "before_relaxation": {"source": "a calculated one from the Alexandria database", "space_group": "P-3m1", "cell": {"a": 7.483, "c": 9.812}, "sites": [["Na", "1a", 0, 0, 0], ["Tl", "1b", 0, 0, 0.5], ["Tl", "2d", "1/3", "2/3", 0.2196], ["Mn", "2d", "1/3", "2/3", 0.6693], ["Br", "3f", 0.5, 0, 0.5], ["Br", "6i", 0.1685, 0.8315, 0.8032]]}}, "notes_on_the_results": {"notes": ["The crystal's relaxation moved far from the starting structure.", "Through its 6 Br, Na shares faces with 8 Tl, and corners with 6 Mn. Through its 12 Br, Tl1 shares faces with 2 Na, 6 Tl and 6 Mn, and corners with 12 Tl. Through its 12 Br, Tl2 shares faces with 3 Na, 6 Tl and 5 Mn, and corners with 12 Tl. Through its 6 Br, Mn shares faces with 8 Tl, and corners with 3 Na and 3 Mn (Mn–Br–Mn 180°).", "Occupations of the d shells' natural orbitals, out of 1 for each spin, with U = 1.7 eV on Mn: Mn, majority 1.00 × 3, 0.93 × 2 and minority 0.13 × 2, 0.04 × 3.", "The electrons with a U may settle in several states, and this is the lowest that a search found in this cell.", "Its Fermi level lies about 0.3 eV below a gap of about 2.9 eV, with 1 hole between them for every 15 atoms.", "The crystal comes out as a metal with its U, which suits insulators: a U favours moments, and an order of charges or orbitals that would open a gap can be missed."]}, "run_times": {"relaxation_and_ground_state": ["The learned potential PET-OMat, first guess at the structure, which DFT may not use (15 atoms): 9 s on 4 vCPUs (AMD EPYC).", "Our DFT code, r²SCAN+U+rVV10 single point, 4 runs (15 atoms, 18 k-points, spin-polarised): from 19 s (light settings) to 26 s on 4 vCPUs (Intel Xeon), summing to 90 s.", "Our DFT code, r²SCAN+U+rVV10 single point, 16 runs (spin-polarised, light settings): from 8 s (15 atoms, 72 k-points) to 1.8 min (60 atoms, 48 k-points) on 16 vCPUs (Intel Xeon), summing to 7.5 min.", "Our DFT code, r²SCAN+U+rVV10 search for the lowest filling of the orbitals, 2 runs (15 atoms, 9 k-points, spin-polarised, light settings): 32 to 38 s each on 4 vCPUs (Intel Xeon).", "Our DFT code, r²SCAN+U+rVV10 relaxation, 5 runs (spin-polarised): from 24 s (15 atoms, 288 k-points, 2 steps) to 78 s (30 atoms, 50 k-points, 9 steps) on 16 vCPUs (Intel Xeon), summing to 3.8 min.", "Our DFT code, r²SCAN+U+rVV10 single point with band energies, 2 runs (15 atoms, 288 k-points, spin-polarised): 31 s (bands at 68 k-points) and 32 s (bands at 84 k-points) on 16 vCPUs (Intel Xeon).", "Our DFT code, r²SCAN+U+rVV10 single point with density of states (15 atoms, 4×4×4 k-mesh, 8×8×8 k-mesh for the density of states, spin-polarised): 21 s on 16 vCPUs (Intel Xeon).", "Our DFT code, r²SCAN+U+rVV10+SOC single point with density of states (15 atoms, 4×4×4 k-mesh, 8×8×8 k-mesh for the density of states): 54 s on 16 vCPUs (Intel Xeon).", "Together these used 3.8 vCPU-hours."]}}